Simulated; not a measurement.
{"formula": "NiAuGa2Te4", "space_group": "I-4", "property": "plasma frequency and Fermi velocity", "method": {"name": "r²SCAN+rVV10", "program": "The DFT code and BoltzTraP2 26.3.1", "known_error": "In our tests on 28 metals, its plasma frequencies missed the measured ones by 13% in the median and were mostly too high, most of all in the magnets Fe and FeSn, at 1.7 and 2.6 times the measured."}, "notes": ["BoltzTraP2 interpolated the bands from 138 irreducible k-points. The sums over the Fermi surface are at 300 K, without spin–orbit coupling, averaged over magnetic domains. The plasma frequency is Drude's, unscreened. All electrons are taken to have one mean free path λ, which isn't calculated. Correlations that make electrons heavier are left out.", "These are the figures of the magnetic order that is given, and can change much with that order.", "The remaining notes are on the crystal's structure and ground state.", "r²SCAN+rVV10 can give a metal moments that are too large, or that the real one lacks, and can choose the wrong order."], "caution": "Some of these results are doubtful; see the notes after them.", "structure": {"cell": {"a": 6.142, "c": 11.793}, "sites": [["Ni", "2a", 0, 0, 0], ["Au", "2c", 0, 0.5, 0.25], ["Ga", "2b", 0, 0, 0.5], ["Ga", "2d", 0, 0.5, 0.75], ["Te", "8g", 0.2355, 0.2443, 0.8824]], "relaxed_in": "r²SCAN+rVV10", "starting_structure": "a calculated one from the Open Quantum Materials Database"}, "values": {"plasma_frequency_eV": 1.27, "rms_fermi_velocity_1e5_m_per_s": 2.76, "resistivity_times_mean_free_path_1e-16_ohm_m2": 99.1, "lowest_plasma_frequency_eV": 1.19, "highest_plasma_frequency_eV": 1.31, "resistivity_times_mean_free_path_along_best_axis_1e-16_ohm_m2": 96.6, "resistivity_times_mean_free_path_along_worst_axis_1e-16_ohm_m2": 104}, "ground_state": {"method": "r²SCAN+rVV10", "program": "dft", "energy_above_hull_meV_per_atom": 90, "magnetic_order": "antiferromagnetic"}, "notes_on_the_results": {"notes": ["The plasma frequency is 1.31 eV in the ab plane and 1.19 along c, with a root mean square of 1.27. On their own k-mesh, these sums have 0.22 states per eV and atom at the Fermi level.", "The resistivity times λ is 96.6 × 10⁻¹⁶ Ω m² in the ab plane and 104 along c, with a harmonic mean of 99.1.", "In this method it has few carriers, whose number rests on a slight overlap of the bands, so these figures are only rough."]}, "run_times": {"this_property": ["r²SCAN+rVV10 single point with band energies, 3 runs (16 atoms, 216 k-points, spin-polarised): from 3.0 min (bands at 138 k-points) to 3.0 min (bands at 320 k-points) on 16 vCPUs, summing to 9.0 min.", "BoltzTraP2, band interpolation and Boltzmann transport, 2 runs (16 atoms, 12 bands): 2 s (138 irreducible k-points) and 3 s (60 irreducible k-points) on 4 vCPUs (AMD EPYC).", "Together these used 2.4 vCPU-hours."]}}